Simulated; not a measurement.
{"formula": "Fe14CoSi", "space_group": "Cmmm", "property": "plasma frequency and Fermi velocity", "method": {"name": "r²SCAN", "program": "The DFT code and BoltzTraP2 26.3.1", "known_error": "In our tests on 28 metals, its plasma frequencies missed the measured ones by 13% in the median and were mostly too high, most of all in the magnets Fe and FeSn, at 1.7 and 2.6 times the measured."}, "notes": ["BoltzTraP2 interpolated the bands from 1281 irreducible k-points. The sums over the Fermi surface are at 300 K, without spin–orbit coupling. The plasma frequency is Drude's, unscreened. All electrons are taken to have one mean free path λ, which isn't calculated. Correlations that make electrons heavier are left out.", "These are the figures of the magnetic order that is given, and can change much with that order.", "The remaining notes are on the crystal's structure and ground state.", "r²SCAN puts the magnetic metals Cr, Fe and Co too low in energy beside many of their compounds, so one that has been made can seem unstable, most of all where that element is among its competing phases.", "r²SCAN can give a metal moments that are too large, or that the real one lacks, and can choose the wrong order."], "values": {"plasma_frequency_eV": 4.43, "rms_fermi_velocity_1e5_m_per_s": 4.06, "resistivity_times_mean_free_path_1e-16_ohm_m2": 12.8, "lowest_plasma_frequency_eV": 4.35, "highest_plasma_frequency_eV": 4.59, "resistivity_times_mean_free_path_along_best_axis_1e-16_ohm_m2": 11.6, "resistivity_times_mean_free_path_along_worst_axis_1e-16_ohm_m2": 14.1, "spin_polarisation_of_current_percent": 64}, "structure": {"cell": {"a": 5.749, "b": 8.035, "c": 8.026}, "sites": [["Fe", "2a", 0, 0, 0], ["Fe", "2b", 0.5, 0, 0], ["Fe", "4e", 0.25, 0.25, 0], ["Fe", "4f", 0.25, 0.25, 0.5], ["Fe", "8n", 0, 0.246, 0.2527], ["Fe", "8o", 0.2543, 0, 0.2509], ["Co", "2c", 0.5, 0, 0.5], ["Si", "2d", 0, 0, 0.5]], "relaxed_in": "r²SCAN", "starting_structure": "a calculated one from the Alexandria database"}, "ground_state": {"method": "r²SCAN", "program": "dft", "energy_above_hull_meV_per_atom": 14, "magnetic_order": "ferromagnetic"}, "notes_on_the_results": {"notes": ["The plasma frequency is 4.59 eV along a, 4.36 along c and 4.35 along b, with a root mean square of 4.43.", "The resistivity times λ is 11.6 × 10⁻¹⁶ Ω m² along a, 13.1 along c and 14.1 along b, with a harmonic mean of 12.8.", "The mean plasma frequency is 4.01 eV for the majority spin and 1.89 eV for the minority spin, which add in squares. In these sums the two spins have 0.15 and 0.38 states per eV and atom, with root-mean-square velocities of 6.95 and 2.03 × 10⁵ m/s. With one relaxation time, the current's spin polarisation is 64%, in favour of the majority spin."]}, "run_times": {"this_property": ["r²SCAN single point with band energies, 15 runs (16 atoms, 1,152 k-points, spin-polarised): from 68 s (bands at 78 k-points) to 1.7 min (bands at 254 k-points) on 16 vCPUs (AMD EPYC), summing to 21 min.", "BoltzTraP2, band interpolation and Boltzmann transport, 4 runs (16 atoms, 26 bands): from 11 s (78 irreducible k-points) to 33 s (1,281 irreducible k-points) on 4 vCPUs (AMD EPYC), summing to 83 s.", "Together these used 5.7 vCPU-hours."]}}